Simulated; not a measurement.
{"formula": "Y5ScZn4", "space_group": "Pmmm", "property": "orbital make-up of the electronic states", "method": {"name": "r²SCAN, with Löwdin's projections of the states", "program": "our DFT code", "known_error": "In our tests on 61 crystals, our DFT code and VASP agreed within 0.05 eV on a centre and 1 point on a share nine times in ten, but another choice of orbitals often changes a share by 10 to 60% of itself, and typically moves a centre by 0.1 eV, or by 0.3 for an early metal's d and 0.7 for a metal's p."}, "notes": ["Our DFT code projects the states on free atoms' orbitals, made orthogonal by Löwdin's method, and our own script averages over energy, so counts and shares are approximate.", "A shell's centre is the mean energy of the middle 80% of its filled states, over all its element's atoms, and its marks are the means around their 10% and 90% points. Its count includes its share of the bonds, so a formally empty shell has one too.", "In our tests against measurement (in arXiv:1505.05245 and arXiv:2007.11150), r²SCAN put the d states of Zn and Cd 1.6 to 3.2 eV too high.", "Energies are from the Fermi level, and states are counted down to −17 eV. A shell may have gaps between its marks, so its centre is a mean and needn't be a level. Weight in a distant band can pull a mark far out, and the centre too.", "Densities of states are of both spins, and are converged to about 5%, except beside narrow peaks and in dips. Those at the Fermi level are averaged over about 0.1 eV, so beside a steep edge they take in its tail.", "The rest of the states lies in shells that aren't named, such as most elements' outer s, or in no orbital, as between the atoms. Most metals' empty p shells aren't projected on, so their neighbours' counts and shares take in part of that weight.", "The d shells of Y and Sc are wide enough to take in part of the neighbours' states, so their weight in the filled states and at the Fermi level can be too high.", "The remaining notes are on the crystal's structure and ground state.", "r²SCAN can give a metal moments that are too large, or that the real one lacks, and can choose the wrong order."], "values": {"filled_shells": {"Y 4d": {"electrons_per_atom": 2.4, "centre_eV": -1.56, "lower_mark_eV": -4.4, "upper_mark_eV": -0.2}, "Sc 3d": {"electrons_per_atom": 1.7, "centre_eV": -0.79, "lower_mark_eV": -1.9, "upper_mark_eV": -0.2}, "Zn 3d": {"electrons_per_atom": 9.9, "centre_eV": -7.19, "lower_mark_eV": -7.3, "upper_mark_eV": -7.1}}, "states_at_the_fermi_level_per_eV_per_atom": 0.83, "mean_states_per_eV_per_atom_in_ranges_from_the_fermi_level": {"−1.5 to 0 eV": 0.79, "−0.3 to 0 eV": 0.83, "0 to 0.3 eV": 0.85, "0 to 1.5 eV": 0.81}, "shares_at_the_fermi_level_percent": {"Y 4d": 70, "Sc 3d": 10, "Zn 3d": 1, "the rest": 20}, "states_at_the_fermi_level_per_eV_per_atom_of_its_element": {"Y 4d": 1.16, "Sc 3d": 0.8, "Zn 3d": 0.02}}, "structure": {"cell": {"a": 3.545, "b": 14.253, "c": 19.062}, "sites": [["Y", "1a", 0, 0, 0], ["Y", "1e", 0, 0.5, 0], ["Y", "2m", 0, 0.25, 0], ["Y", "2q", 0, 0, 0.1873], ["Y", "2q", 0, 0, 0.3728], ["Y", "2r", 0, 0.5, 0.1875], ["Y", "2r", 0, 0.5, 0.3733], ["Y", "4u", 0, 0.2503, 0.187], ["Y", "4u", 0, 0.2497, 0.3754], ["Sc", "2p", 0.5, 0.1171, 0.5], ["Sc", "2p", 0.5, 0.3799, 0.5], ["Zn", "4v", 0.5, 0.1252, 0.0946], ["Zn", "4v", 0.5, 0.1262, 0.281], ["Zn", "4v", 0.5, 0.374, 0.2823], ["Zn", "4v", 0.5, 0.375, 0.0941]], "relaxed_in": "r²SCAN", "starting_structure": "a calculated one from the Alexandria database"}, "ground_state": {"method": "r²SCAN", "program": "our DFT code", "energy_above_hull_meV_per_atom": 29, "magnetic_order": "ferrimagnetic"}, "notes_on_the_results": {"notes": ["Within 1.5 eV of the Fermi level the density of states, per eV and atom and averaged over about 0.1 eV, is highest (1.09) at the upper end of that range. Within 1.5 eV of the Fermi level it is lowest (0.63) at +0.75 eV.", "The remaining notes are on the crystal's structure and ground state.", "The crystal's relaxation began in space group P4/mmm with 10 atoms in the primitive cell, and didn't keep that symmetry.", "Against the structure on which the magnetic orders were first compared, the lowest one's relaxation shifts atoms by up to 0.11 Å."]}, "run_times": {"this_property": ["Our DFT code, r²SCAN single point with density of states, 2 runs (40 atoms, 380-point k-mesh for the density of states, spin-polarised): 17 min (90 k-points) and 28 min (180 k-points) on 16 vCPUs (AMD EPYC)."]}}